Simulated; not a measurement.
{"formula": "TiSn3O8", "space_group": "Immm", "property": "barrier to an ion's migration", "of": {"ion": "O", "charge": -2, "mechanism": "vacancy", "path": "the easiest"}, "method": {"name": "HSE06 in a supercell, on paths from nudged elastic bands in the learned potential PET-MAD", "program": "The DFT code, with UPET 0.3.1 and ASE 3.30 for the paths", "known_error": "In our tests on 21 barriers of charged defects in insulators, nearly all of them vacancies, HSE06 missed the measured one by 0.16 eV on average and was too low in 17, where r²SCAN missed by 0.13 eV."}, "notes": ["The barrier is the least energy, above the lowest form of one isolated vacancy, at which the hops that were found join into an endless path. The energy to make the vacancy, its binding to other defects, and zero-point motion are left out.", "The supercell has 48 atoms and repeats every 9.2 Å, with the crystal's lattice held. The vacancy is made by removing O²⁻, against a uniform background charge, so no polaron goes with it. The lattice is r²SCAN's, and HSE06's own could give another barrier. The potential has no notion of charge, so its own energies may be those of another charge.", "The potential's own values come from structures that the learned potential PET-MAD relaxed and DFT didn't. The potential was trained on r²SCAN, and has no notion of charge.", "HSE06 samples the supercell's whole zone with one special k-point.", "An element's sites are numbered in the order in which the structure lists them.", "Fixed settings of the search for hops, unless a run says otherwise: BFGS relaxes the defect's forms to 0.015 eV/Å or for 150 steps, whichever comes first. A band starts with 5 to 9 images between its ends, and has springs of 1 eV/Å² and the improved tangent. FIRE moves it to 0.3 eV/Å or for 25 steps, and then, with its top image climbing and looser limits for the others, to 0.04 eV/Å or for 80 steps. A band that passes a resting place is split there. A top image that hasn't settled is then moved on its own, by BFGS. A hop is given up if its ends relax to other places, if over 0.12 eV/Å is left on its top image, or if an atom jumps over 2.2 Å between images. In a larger cell BFGS relaxes each form and saddle to 0.01 eV/Å or for 110 steps, with a saddle kept from moving along its band. Any band still running 120 minutes into the search is stopped, and so is any relaxation at 180 minutes.", "Fixed settings of DFT's correction of a hop: it takes up to 10 quasi-Newton steps, which start from the potential's force constants and move no atom over 0.2 Å. They end once the next is predicted to change the energy by under 0.02 eV, or 0.06 after the last that is allowed, and that change is added. A saddle whose first forces reach 0.15 eV/Å (rms) is also tested by a step off it, if any step is left. HSE06 takes its own such steps after the semilocal functional's, from that one's geometry and force constants wherever it has settled the cell.", "The values leave out spin–orbit coupling.", "The remaining notes are on the crystal's structure and ground state.", "The gap in r²SCAN is typically 20 to 30% too narrow, by our tests."], "caution": "Some of these results are doubtful; see the notes after them.", "values": {"barrier_eV": 1.22, "path_crosses_the_crystal": "along c", "hops_calculated_in_DFT": [{"between": "O3 and O3", "length_Å": 2.55, "direction": "along c", "saddle_above_the_lowest_form_eV": 0.87}, {"between": "O3 and O1", "length_Å": 2.96, "saddle_above_the_lowest_form_eV": 1.22}, {"between": "O3 and O1", "length_Å": 2.81, "saddle_above_the_lowest_form_eV": 1.52}, {"between": "O3 and O2", "length_Å": 2.87, "saddle_above_the_lowest_form_eV": 1.81}, {"between": "O3 and O2", "length_Å": 2.9, "saddle_above_the_lowest_form_eV": 1.81}], "energy_above_the_lowest_form_eV": {"O3": 0.0, "O1": 0.34, "O2": 0.65}, "neighbours_of_the_moving_ion": {"at_the_limiting_saddle": "2 Sn at 1.93 to 2.05 Å and 5 O at 2.61 to 2.96 Å", "nearest_other_atom_there": "Sn at 2.73 Å", "nearest_Sn_there_had_they_not_moved": "1.74 to 2.11 Å", "nearest_Sn_when_it_is_on_its_lattice_site": "2 at 2.06 Å"}, "by_the_learned_potential_alone": {"barrier_without_size_correction_eV": 1.38, "energies_along_the_limiting_hop_without_size_correction_eV": [0.0, 0.29, 0.97, 1.26, 1.38, 0.69, 0.15], "limiting_hop_bows_by_Å": 0.4}}, "structure": {"cell": {"a": 6.291, "b": 6.669, "c": 6.681}, "sites": [["Ti", "2a", 0, 0, 0], ["Sn", "2b", 0, 0.5, 0.5], ["Sn", "4f", 0.2492, 0.5, 0], ["O", "4g", 0, 0.2997, 0], ["O", "4h", 0, 0.1964, 0.5], ["O", "8m", 0.2392, 0, 0.1906]], "relaxed_in": "r²SCAN", "starting_structure": "an ordered model of a disordered alloy, made by putting other elements into a structure from the Materials Project or the Crystallography Open Database and relaxing it with the learned potential PET-OMat"}, "ground_state": {"method": "r²SCAN", "program": "dft", "energy_above_hull_meV_per_atom": 28, "magnetic_order": "none"}, "notes_on_the_results": {"notes": ["As the potential relaxes it in this supercell, without DFT, the vacancy is lowest at O3. It is 0.15 eV higher at O1 and 0.17 eV higher at O2.", "The barrier isn't corrected for the strain between the defect and its periodic copies, which is often worth 0.1 eV. The potential's correction, from a cell of 288 atoms (15.7 Å), wasn't applied, since the potential is too far from HSE06 here. By a sum over point charges, the charge's interaction with its copies makes the barrier too high by about 0.9 eV divided by the static permittivity, which wasn't calculated.", "For comparison, r²SCAN by the DFT code puts the limiting saddle 1.21 eV above the same form of the vacancy, in the same supercell, where HSE06 has 1.22.", "On the vacancy as r²SCAN had relaxed it, HSE06 found forces of 0.10 eV/Å (rms), so small that the gain from relaxing was only estimated. On the saddle as r²SCAN had relaxed it, HSE06 found forces of 0.12 eV/Å (rms), and took 1 step, which moved atoms by up to 0.05 Å.", "HSE06's barrier was sought only for the easiest path. In the semilocal functional, the easiest path takes 1.21 eV, and joining hops into one network in all three directions takes 1.49 eV, by a calculation that rests partly on structures which only the potential relaxed.", "In the supercell the potential has 1.38 eV for the saddle that limits its own easiest path, and on the same structures, with no atom moved, a second potential, PET-OMat, has 1.22 eV.", "The search follows a limited number of forms and hops, and can miss a lower path. Of 18 candidate hops, 8 were followed to a saddle."]}, "run_times": {"this_property": ["HSE06 single point, 16 runs: from 9 s (12 atoms, 32 k-points) to 22 s (47 atoms, 1 k-point, charged cell) on 16 vCPUs (AMD EPYC), summing to 4.9 min.", "r²SCAN single point, 28 runs: from 8 s to 18 s (both of those: 47 atoms, 1 k-point, charged cell) on 4 vCPUs, summing to 4.8 min.", "The learned potential PET-MAD, relaxations and nudged elastic bands for a vacancy's hops (47 atoms, at least 8 paths, minima and saddles relaxed again with 287 atoms): 9.7 min on 16 vCPUs (Intel Xeon).", "The learned potential PET-MAD, finite-difference Hessian to precondition DFT's steps, 8 runs (47 atoms): 26 to 51 s each on 4 vCPUs, summing to 4.3 min.", "Together these used 4.5 vCPU-hours."]}}